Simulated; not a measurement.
{"formula": "KHSi2O5", "space_group": "Pnma", "property": "Bader charges", "method": {"name": "r²SCAN, with Bader's analysis of the density", "program": "our DFT code", "known_error": "In our tests on over 100 crystals, our DFT code's and VASP's mean charges of an element differed by 0.01 e in the median, and by about 0.3 e at most, in perchlorates, where our DFT code's match a calculation with all the electrons."}, "notes": ["Sites are numbered by element in the order of the structure's list, and are given only where an element's atoms differ by 0.05 e or more.", "A Bader charge is not an oxidation state: in a salt it's usually smaller, and in an alloy it also counts how the atoms share the space.", "Our own script averages the atoms' charges, and gives any maximum of the density on a bond between two like atoms of a non-metal or metalloid to those atoms.", "The remaining notes are on the crystal's structure and ground state.", "The gap in r²SCAN is typically 20 to 30% too narrow, by our tests."], "values": {"mean_charges_e": {"K": 0.89, "H": 0.65, "Si": 3.34, "O": -1.64}, "charges_of_unlike_sites_e": {"O1": -1.7, "O2": -1.57, "O3": -1.69}, "mean_basin_volumes_Å3": {"K": 21.1, "H": 1.2, "Si": 2.8, "O": 18.4}}, "structure": {"cell": {"a": 12.471, "b": 8.16, "c": 4.738}, "sites": [["K", "4c", 0.0395, 0.25, 0.465], ["H", "4a", 0, 0, 0], ["Si", "8d", 0.1867, 0.5621, 0.9779], ["O", "4c", 0.3146, 0.25, 0.5967], ["O", "8d", 0.0753, 0.5077, 0.8419], ["O", "8d", 0.2152, 0.0522, 0.2505]], "relaxed_in": "r²SCAN", "starting_structure": "a calculated one from the Materials Project"}, "ground_state": {"method": "r²SCAN", "program": "our DFT code", "energy_above_hull_meV_per_atom": 0, "magnetic_order": "none"}, "run_times": {"this_property": ["Our DFT code, r²SCAN single point with Bader charges (36 atoms, 96 k-points): 19 s on 16 vCPUs (AMD EPYC)."]}}